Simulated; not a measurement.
{"material": "amorphous SiO₂/largely crystalline HfO₂ with an oxide layer of 50% Be and 50% In", "family": "dipole layers between amorphous silica and largely crystalline hafnia", "design": {"dopant": "Be", "codopant": "In", "share": 50}, "added_cations_1e14_per_cm2": {"Be": 3.63, "In": 3.63}, "method": "Learned potentials made this structure. NEP89 quenched the two films, and PET-MAD relaxed them, and then, with every mass set to 25 u, melted the middle of the stack at 5000 K, held it at 3200 K for 4.5 ps, cooled it to 1400 K in 9 ps and then to 100 K, and relaxed it. r²SCAN at 500 eV (PAW, Γ point, dipole correction) then relaxed it for up to 12 steps, towards 0.12 eV/Å. Atoms tagged 0 stayed where the potentials put them, and those tagged 2 moved as one body. The undoped stacks' and crystalline oxides' values were calculated beforehand in the DFT code, with the same PAW files. A threshold shift is the vacuum step of a blank, which is the same stack with a layer of HfO₂, less this stack's.", "check_against_measurements": "This method missed its check: for six elements, differences between mean shifts were 0.32 V off, where 0.25 was allowed and predicting no change gives 0.44. That supports a large change's direction, and not its size. The other quantities are unchecked. No measured shift was compared for Be. No measured shift was compared for In.", "limits": "There is no silicon channel, gate metal or fixed charge, and the layer was put at the interface by hand. The potentials have no explicit long-range electrostatics. PET-MAD's energies favour large dipoles more than r²SCAN's do, so it probably exaggerates differences between layers. The slab's free faces can set its gap. The melt's height is fixed by an assumed volume for each oxide, which the added thickness mostly repeats.", "note": "This is one small glass. Its step scatters from glass to glass by 0.6 to 1.2 V, depending on the layer, so only the mean of many is a prediction. A state's shares are as the DFT code divides it among the atoms, and another division would give other shares.", "zero_of_the_shifts": "The blank only adds HfO₂ to HfO₂, which should shift nothing, yet its vacuum step lies 0.26 ± 0.05 V from that of the stack with no layer, for an unknown cause. So the zero of these shifts is unsure by about that much, and those from the blank were mostly more negative than the measured ones. This layer's mean shift is negative from the blank and positive from the stack with no layer, so the calculation doesn't show which way it moves a threshold.", "threshold_shift_of_all_cells_V": {"mean": -0.078, "standard_error": 0.077, "cells": 125, "mean_from_the_stack_with_no_layer": 0.182}, "r2SCAN": {"vacuum_step_hafnia_less_silica_eV": -1.078, "slab_gap_eV": 3.69, "highest_filled_state_shares": {"O": 0.95, "Si": 0.0, "Hf": 0.05, "Be": 0.0, "In": 0.0}, "lowest_empty_state_shares": {"O": 0.55, "Si": 0.04, "Hf": 0.04, "Be": 0.03, "In": 0.35}, "threshold_shift_V": -0.506, "largest_force_left_eV_per_angstrom": 0.092, "dopants": {"Be": {"effective_coordination_number": 2.97, "oxygen_bond_angstrom": 1.539, "share_of_its_oxygens_on_Si": 0.33, "share_of_its_oxygens_on_Hf": 0.75}, "In": {"effective_coordination_number": 4.76, "oxygen_bond_angstrom": 2.12, "share_of_its_oxygens_on_Si": 0.35, "share_of_its_oxygens_on_Hf": 0.65}}, "Si_O_Si_bridges": 42, "oxygens_on_one_Si": 12, "O_O_bonds": 0}, "structure_from_the_learned_potentials": {"cell_angstrom": [10.5, 10.5, 28.0], "elements": "O O Si O O O O Si O O O Si O O O Si O Si Si O O O O O O O Si O Si Si O O O Si O O Si O Si O Si O O O O Si O O Si O Si O O O O Si O O Si O O Si Si O O Si Si O Si Si O O O Hf O Hf O Hf Hf Hf Hf Hf O O O O O Hf O O O O O O O Hf O Hf O Hf O Hf O O Hf O Hf O Hf O O O Hf O O O O Hf O O O O O Hf O Hf Hf O O O Hf O Hf O O O O Hf O Hf O O O O O Be O O Be Be O In O Be O In O O O O In In", "tags": "011101100111100111110100110110010101000001100110000011000111101100001101111222121222221211121211222122211122121111222122121211211211111122222121111111111111111111", "positions_angstrom": [[8.967, 6.445, 8.123], [8.453, 10.34, 10.363], [2.165, 4.26, 11.894], [4.933, 6.573, 9.841], [9.405, 0.626, 8.009], [7.757, 9.018, 12.524], [9.415, 5.191, 10.402], [9.169, 3.607, 6.254], [5.308, 5.463, 5.295], [6.67, 3.629, 13.199], [2.535, 0.837, 14.48], [7.347, 9.295, 10.994], [3.549, 5.118, 11.738], [7.286, 8.563, 7.887], [1.901, 3.538, 7.536], [8.681, 1.592, 12.834], [8.68, 5.417, 13.048], [2.066, 4.346, 8.927], [9.74, 10.274, 9.359], [2.746, 9.373, 9.519], [4.008, 9.13, 7.376], [3.664, 4.619, 8.963], [6.119, 5.39, 7.728], [0.86, 5.498, 8.796], [3.286, 0.636, 11.179], [7.782, 4.146, 15.425], [3.455, 10.267, 8.371], [9.951, 7.382, 12.084], [2.036, 10.136, 10.764], [6.698, 5.622, 6.176], [3.082, 10.198, 5.214], [0.614, 0.227, 10.125], [2.336, 0.606, 7.547], [2.5, 9.967, 15.271], [7.866, 4.524, 5.829], [9.294, 2.965, 13.54], [9.377, 0.523, 6.382], [7.292, 7.122, 5.82], [1.704, 3.716, 5.933], [3.676, 7.601, 5.08], [1.979, 0.696, 5.953], [9.883, 0.482, 12.809], [5.468, 6.831, 12.377], [3.804, 6.419, 7.26], [4.608, 0.813, 8.894], [6.53, 3.118, 11.654], [5.859, 9.991, 10.852], [8.884, 2.026, 5.93], [8.414, 7.812, 8.798], [9.402, 3.874, 7.839], [4.685, 5.792, 8.451], [0.396, 0.261, 5.805], [1.816, 3.645, 10.41], [2.19, 3.37, 13.268], [2.661, 4.949, 5.371], [9.754, 5.168, 8.744], [0.123, 4.007, 5.572], [0.848, 5.201, 12.321], [8.106, 4.029, 13.863], [6.093, 4.535, 10.944], [7.62, 7.851, 10.223], [7.172, 8.71, 6.253], [9.875, 5.788, 11.869], [5.367, 2.094, 11.213], [8.358, 9.813, 5.884], [4.127, 9.036, 5.759], [3.829, 6.07, 5.677], [2.122, 2.226, 5.377], [5.01, 5.747, 11.261], [4.816, 0.732, 10.556], [5.762, 9.239, 5.587], [9.784, 8.703, 8.912], [1.91, 4.846, 17.056], [7.304, 3.054, 17.591], [1.218, 9.044, 14.842], [3.826, 9.422, 21.385], [0.324, 5.541, 22.865], [2.073, 1.586, 22.488], [1.894, 0.41, 18.766], [7.321, 4.178, 21.395], [5.473, 5.755, 18.774], [2.074, 6.838, 22.493], [9.064, 5.588, 20.913], [7.326, 7.986, 22.92], [9.062, 0.338, 20.902], [0.324, 7.984, 22.916], [2.496, 2.296, 18.291], [0.323, 4.175, 21.39], [7.284, 9.559, 19.145], [5.494, 9.9, 17.193], [7.454, 1.638, 19.14], [5.576, 8.308, 21.104], [3.79, 9.987, 19.239], [2.072, 5.587, 20.91], [6.736, 8.869, 15.339], [10.482, 7.712, 16.485], [7.321, 2.733, 22.918], [7.323, 9.424, 21.385], [9.07, 3.062, 21.101], [8.963, 5.627, 18.728], [9.073, 8.308, 21.101], [0.322, 9.423, 21.386], [7.318, 0.291, 22.859], [3.172, 5.865, 14.648], [7.229, 8.167, 17.526], [5.208, 2.253, 17.983], [9.069, 1.587, 22.487], [5.572, 3.061, 21.104], [10.49, 9.087, 13.066], [5.575, 5.59, 20.911], [9.315, 8.516, 14.69], [6.401, 6.275, 14.826], [0.694, 3.234, 17.554], [6.022, 4.669, 17.094], [3.825, 0.288, 22.858], [2.075, 3.058, 21.098], [0.324, 2.731, 22.91], [9.014, 0.304, 18.657], [5.571, 0.338, 20.9], [3.824, 7.983, 22.915], [9.205, 3.91, 17.58], [2.074, 8.308, 21.101], [1.144, 2.935, 15.544], [5.575, 6.837, 22.498], [8.591, 6.765, 16.932], [1.59, 4.904, 14.979], [5.571, 1.584, 22.488], [0.484, 4.436, 19.268], [3.927, 4.329, 19.193], [0.315, 0.291, 22.858], [5.724, 0.541, 18.843], [7.553, 1.027, 13.832], [1.922, 6.018, 18.726], [0.322, 9.726, 19.291], [0.181, 6.197, 15.236], [0.13, 1.437, 18.207], [7.32, 5.541, 22.875], [9.072, 6.838, 22.497], [3.82, 2.73, 22.917], [3.824, 4.175, 21.392], [2.07, 0.336, 20.905], [1.676, 9.232, 12.028], [3.823, 5.54, 22.867], [0.048, 6.871, 18.523], [9.076, 9.331, 17.168], [5.403, 9.486, 15.728], [7.265, 6.846, 19.06], [3.724, 6.893, 19.125], [1.916, 2.207, 14.351], [6.673, 5.157, 15.803], [2.433, 10.172, 16.911], [7.721, 7.405, 13.762], [3.985, 9.074, 15.112], [3.888, 3.002, 18.401], [1.946, 7.531, 17.203], [3.742, 8.461, 17.698], [7.944, 2.268, 11.484], [7.253, 4.322, 19.269], [8.137, 1.267, 16.852], [5.427, 7.262, 17.275], [4.608, 7.11, 14.23], [8.253, 10.361, 15.323]]}, "structure_after_r2SCAN": {"cell_angstrom": [10.5, 10.5, 28.0], "elements": "O O Si O O O O Si O O O Si O O O Si O Si Si O O O O O O O Si O Si Si O O O Si O O Si O Si O Si O O O O Si O O Si O Si O O O O Si O O Si O O Si Si O O Si Si O Si Si O O O Hf O Hf O Hf Hf Hf Hf Hf O O O O O Hf O O O O O O O Hf O Hf O Hf O Hf O O Hf O Hf O Hf O O O Hf O O O O Hf O O O O O Hf O Hf Hf O O O Hf O Hf O O O O Hf O Hf O O O O O Be O O Be Be O In O Be O In O O O O In In", "tags": "011101100111100111110100110110010101000001100110000011000111101100001101111222121222221211121211222122211122121111222122121211211211111122222121111111111111111111", "positions_angstrom": [[8.967, 6.445, 8.123], [8.408, 10.394, 10.277], [2.144, 4.35, 11.852], [4.863, 6.683, 9.775], [9.405, 0.626, 8.009], [7.836, 9.086, 12.412], [9.385, 5.157, 10.371], [9.169, 3.607, 6.254], [5.308, 5.463, 5.295], [6.553, 3.706, 13.05], [2.288, 0.922, 14.271], [7.317, 9.352, 10.913], [3.486, 5.27, 11.686], [7.286, 8.563, 7.887], [1.901, 3.538, 7.536], [8.577, 1.684, 12.619], [8.575, 5.472, 12.933], [2.069, 4.357, 8.917], [9.739, 10.282, 9.34], [2.733, 9.385, 9.521], [4.008, 9.13, 7.376], [3.672, 4.618, 8.96], [6.119, 5.39, 7.728], [0.86, 5.498, 8.796], [3.261, 0.636, 11.181], [7.614, 4.194, 15.269], [3.455, 10.267, 8.371], [9.901, 7.404, 11.93], [2.006, 10.143, 10.762], [6.698, 5.622, 6.176], [3.082, 10.198, 5.214], [0.602, 0.248, 10.094], [2.336, 0.606, 7.547], [2.247, 10.052, 15.051], [7.866, 4.524, 5.829], [9.159, 3.022, 13.404], [9.377, 0.523, 6.382], [7.292, 7.122, 5.82], [1.704, 3.716, 5.933], [3.676, 7.601, 5.08], [1.979, 0.696, 5.953], [9.791, 0.598, 12.623], [5.417, 6.981, 12.292], [3.804, 6.419, 7.26], [4.608, 0.813, 8.894], [6.447, 3.222, 11.502], [5.832, 10.039, 10.862], [8.884, 2.026, 5.93], [8.414, 7.812, 8.798], [9.402, 3.874, 7.839], [4.685, 5.792, 8.451], [0.396, 0.261, 5.805], [1.812, 3.673, 10.398], [2.202, 3.454, 13.196], [2.661, 4.949, 5.371], [9.754, 5.168, 8.744], [0.123, 4.007, 5.572], [0.779, 5.231, 12.308], [7.982, 4.088, 13.725], [6.002, 4.652, 10.825], [7.578, 7.877, 10.198], [7.172, 8.71, 6.253], [9.815, 5.816, 11.81], [5.293, 2.175, 11.118], [8.358, 9.813, 5.884], [4.127, 9.036, 5.759], [3.829, 6.07, 5.677], [2.122, 2.226, 5.377], [4.949, 5.878, 11.198], [4.779, 0.766, 10.546], [5.762, 9.239, 5.587], [9.781, 8.703, 8.929], [1.667, 4.921, 16.858], [7.013, 3.11, 17.36], [0.942, 9.141, 14.686], [3.519, 9.507, 21.125], [0.018, 5.626, 22.604], [1.766, 1.67, 22.228], [1.594, 0.486, 18.514], [7.015, 4.263, 21.135], [5.178, 5.815, 18.507], [1.768, 6.923, 22.233], [8.757, 5.673, 20.653], [7.019, 8.071, 22.659], [8.755, 0.422, 20.641], [0.017, 8.069, 22.655], [2.19, 2.373, 18.084], [0.017, 4.26, 21.13], [6.986, 9.632, 18.888], [5.229, 9.965, 16.94], [7.166, 1.714, 18.898], [5.27, 8.393, 20.844], [3.503, 10.062, 18.992], [1.766, 5.672, 20.649], [6.423, 8.954, 15.022], [10.214, 7.796, 16.282], [7.014, 2.818, 22.657], [7.016, 9.509, 21.125], [8.764, 3.147, 20.841], [8.675, 5.699, 18.483], [8.766, 8.393, 20.841], [0.016, 9.508, 21.126], [7.011, 0.376, 22.599], [2.949, 6.033, 14.494], [6.938, 8.227, 17.273], [4.894, 2.321, 17.75], [8.763, 1.672, 22.227], [5.265, 3.146, 20.843], [10.275, 9.158, 12.901], [5.268, 5.675, 20.651], [9.09, 8.564, 14.521], [6.246, 6.31, 14.658], [0.41, 3.308, 17.325], [5.734, 4.708, 16.835], [3.518, 0.373, 22.598], [1.768, 3.143, 20.838], [0.017, 2.816, 22.65], [8.722, 0.372, 18.403], [5.264, 0.423, 20.639], [3.517, 8.068, 22.655], [8.916, 3.95, 17.402], [1.767, 8.393, 20.841], [0.893, 3.033, 15.333], [5.268, 6.922, 22.237], [8.307, 6.824, 16.69], [1.399, 5.017, 14.798], [5.265, 1.669, 22.228], [0.195, 4.524, 19.024], [3.631, 4.4, 18.936], [0.009, 0.375, 22.598], [5.433, 0.615, 18.59], [7.379, 1.084, 13.51], [1.641, 6.106, 18.503], [0.014, 9.806, 19.029], [-0.046, 6.268, 15.053], [-0.165, 1.487, 17.892], [7.014, 5.626, 22.615], [8.766, 6.923, 22.237], [3.514, 2.815, 22.657], [3.517, 4.26, 21.132], [1.764, 0.42, 20.645], [1.567, 9.247, 12.002], [3.517, 5.625, 22.607], [-0.248, 6.948, 18.304], [8.769, 9.397, 16.924], [5.12, 9.598, 15.474], [6.955, 6.925, 18.796], [3.459, 6.974, 18.875], [1.742, 2.317, 14.207], [6.49, 5.196, 15.613], [2.19, 10.263, 16.686], [7.531, 7.431, 13.575], [3.715, 9.176, 14.876], [3.58, 3.076, 18.142], [1.659, 7.629, 17.008], [3.468, 8.542, 17.446], [7.879, 2.429, 11.277], [6.94, 4.407, 19.018], [7.787, 1.304, 16.596], [5.131, 7.323, 16.974], [4.468, 7.2, 14.151], [7.971, 10.42, 15.051]]}, "run_times": ["melt and quench of 2 cells with the learned potential PET-MAD, 64 runs (162 atoms): 2,107 to 5,176 s each on 4 vCPUs (AMD EPYC, Intel Xeon).", "r²SCAN relaxation, 128 runs (162 atoms): 114 to 849 s each on 16 vCPUs (AMD EPYC, Intel Xeon).", "HSE06 single point, 4 runs (162 atoms): 663 to 802 s each on 16 vCPUs (Intel Xeon)."]}